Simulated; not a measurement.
{"formula": "MgPdPtCu", "space_group": "Pmmm", "property": "Bader charges", "method": {"name": "r²SCAN, with Bader's analysis of the density", "program": "our DFT code", "known_error": "In our tests on over 100 crystals, our DFT code's and VASP's mean charges of an element differed by 0.01 e in the median, and by about 0.3 e at most, in perchlorates, where our DFT code's match a calculation with all the electrons."}, "notes": ["A Bader charge is not an oxidation state: in a salt it's usually smaller, and in an alloy it also counts how the atoms share the space.", "Our own script averages the atoms' charges, and gives any maximum of the density on a bond between two like atoms of a non-metal or metalloid to those atoms.", "Electrons between the atoms, as in an electride, count as an atom's unless the density has a maximum there.", "The values leave out spin–orbit coupling."], "values": {"mean_charges_e": {"Mg": 1.62, "Pd": -0.64, "Pt": -1.1, "Cu": 0.12}, "mean_basin_volumes_Å3": {"Mg": 5.0, "Pd": 18.4, "Pt": 21.6, "Cu": 12.1}}, "structure": {"cell": {"a": 3.507, "b": 4.013, "c": 4.062}, "sites": [["Mg", "1a", 0, 0, 0], ["Pd", "1f", 0.5, 0.5, 0], ["Pt", "1d", 0.5, 0, 0.5], ["Cu", "1g", 0, 0.5, 0.5]], "relaxed_in": "r²SCAN", "starting_structure": "a calculated one from the Alexandria database"}, "ground_state": {"method": "r²SCAN", "program": "our DFT code", "energy_above_hull_meV_per_atom": 13, "magnetic_order": "none"}, "run_times": {"this_property": ["Our DFT code, r²SCAN single point with Bader charges (4 atoms, 3,696 k-points): 41 s on 4 vCPUs (AMD EPYC)."]}}